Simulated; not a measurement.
{"formula": "Li2TcF7", "space_group": "C2/c", "property": "magnetic ground state among collinear orders", "method": {"name": "r²SCAN", "program": "dft", "known_error": "On insulators without a U in our tests, it told rightly whether a magnet has a net moment or is an antiferromagnet in 124 of 135, missed measured ordered moments by 0.4 μB on average, and gave an order to 9 of 22 that really have none. Its competing phases and elements may have used any of our builds. Put on one zero, their energies agreed within 0.13 meV per atom in nine of ten, but about one magnetic run in fifty ended in another state."}, "notes": ["The moments are spins alone, and a site's is that within a sphere whose radius is about 0.4 of its atom's shortest bond. That holds only a third to three quarters of a 4d or 5d ion's spin.", "A label such as F4 counts that element's sites, in the structure's order."], "caution": "Some of these results are doubtful; see the notes after them.", "structure": {"cell": {"a": 9.247, "b": 6.208, "c": 9.269, "beta": 114.57}, "sites": [["Li", "8f", 0.0804, 0.2037, 0.1152], ["Tc", "4e", 0, 0.6865, 0.25], ["F", "4e", 0, 0.3683, 0.25], ["F", "8f", 0.0318, 0.0596, 0.8838], ["F", "8f", 0.1078, 0.404, 0.9658], ["F", "8f", 0.2047, 0.3221, 0.744]], "relaxed_in": "r²SCAN", "starting_structure": "a calculated one from the Alexandria database"}, "values": {"magnetic_order": "antiferromagnetic", "kind_of_order_is_decided_in_this_method": true, "net_moment_μB_per_formula_unit": 0.0, "site_moments_μB": {"Tc": [1.14, -1.14], "F4": [0.09, -0.09]}, "list_of_orders": [{"order": "the ground state's order (spins opposed in all of the Tc–Tc pairs at 5.06 Å and none at 5.18 Å)", "energy_meV_per_magnetic_atom": -0.7}, {"order": "spins opposed in half of the Tc–Tc pairs at 5.06 Å and half at 5.18 Å", "energy_meV_per_magnetic_atom": -0.4}, {"order": "spins opposed in none of the Tc–Tc pairs at 5.06 Å and all at 5.18 Å", "energy_meV_per_magnetic_atom": -0.1}, {"order": "spins opposed in all of the Tc–Tc pairs at 5.06 Å and half at 5.18 Å", "energy_meV_per_magnetic_atom": -0.1}, {"order": "parallel spins", "energy_meV_per_magnetic_atom": 0}]}, "ground_state": {"method": "r²SCAN", "program": "dft", "energy_above_hull_meV_per_atom": 29}, "notes_on_the_results": {"notes": ["By their coarse meshes of k-points, the list's energies can be several meV off.", "The lowest orders that were compared lie within 1 meV per magnetic atom of each other, so in this method the crystal would order only below about 10 K, if at all, unless other pairs of spins couple more strongly.", "Spins are opposed in all of the Tc–Tc pairs at 5.06 Å and in none at 5.18 Å. The spins form alternating (100) layers, 4.2 Å apart.", "This is the lowest state found from 11 collinear starts. The list's distances and energies, per Tc, are from rougher runs with fewer k-points, on the structure relaxed from parallel spins. With the full k-points, and relaxed only where that promised a gain, this state lies 0.7 meV per Tc below parallel spins. Relaxing this order promised next to no gain, so its structure is the one to which the parallel start relaxed. The list leaves out further states, from −0.1 up.", "Without a U, the gap in r²SCAN of a compound with moments on an open d shell can be several times too narrow."]}}